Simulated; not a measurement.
{"formula": "Ti6Ni16Si7", "space_group": "Fm-3m", "property": "orbital make-up of the electronic states", "method": {"name": "r²SCAN, with Löwdin's projections of the states", "program": "our DFT code", "known_error": "In our tests on 61 crystals, our DFT code and VASP agreed within 0.05 eV on a centre and 1 point on a share nine times in ten, but another choice of orbitals often changes a share by 10 to 60% of itself, and typically moves a centre by 0.1 eV, or by 0.3 for an early metal's d and 0.7 for a metal's p."}, "notes": ["Our DFT code projects the states on free atoms' orbitals, made orthogonal by Löwdin's method, and our own script averages over energy, so counts and shares are approximate.", "A shell's centre is the mean energy of the middle 80% of its filled states, over all its element's atoms, and its marks are the means around their 10% and 90% points. Its count includes its share of the bonds, so a formally empty shell has one too.", "Energies are from the Fermi level, and states are counted down to −12 eV, or −17 for Ti 3d and Si 3p. A shell may have gaps between its marks, so its centre is a mean and needn't be a level. Weight in a distant band can pull a mark far out, and the centre too.", "Densities of states are of both spins, and are converged to about 5%, except beside narrow peaks and in dips. Those at the Fermi level are averaged over about 0.1 eV, so beside a steep edge they take in its tail.", "The rest of the states lies in shells that aren't named, such as most elements' outer s, or in no orbital, as between the atoms. Most metals' empty p shells aren't projected on, so their neighbours' counts and shares take in part of that weight."], "structure": {"cell": {"a": 11.086}, "sites": [["Ti", "24e", 0.2978, 0, 0], ["Ni", "32f", 0.1178, 0.1178, 0.1178], ["Ni", "32f", 0.3339, 0.3339, 0.3339], ["Si", "4a", 0, 0, 0], ["Si", "24d", 0, 0.25, 0.25]], "relaxed_in": "r²SCAN", "starting_structure": "a calculated one from the Materials Project"}, "values": {"filled_shells": {"Ti 3d": {"electrons_per_atom": 2.9, "centre_eV": -2.06, "lower_mark_eV": -5.2, "upper_mark_eV": -0.3}, "Ni 3d": {"electrons_per_atom": 8.9, "centre_eV": -2.47, "lower_mark_eV": -4.3, "upper_mark_eV": -1.0}, "Si 3p": {"electrons_per_atom": 3.3, "centre_eV": -4.56, "lower_mark_eV": -6.7, "upper_mark_eV": -1.2}}, "states_at_the_fermi_level_per_eV_per_atom": 0.58, "mean_states_per_eV_per_atom_in_ranges_from_the_fermi_level": {"−1.5 to 0 eV": 0.9, "−0.3 to 0 eV": 0.64, "0 to 0.3 eV": 0.47, "0 to 1.5 eV": 0.66}, "shares_at_the_fermi_level_percent": {"Ni 3d": 47, "Ti 3d": 31, "Si 3p": 11, "the rest": 10}, "states_at_the_fermi_level_per_eV_per_atom_of_its_element": {"Ti 3d": 0.87, "Ni 3d": 0.5, "Si 3p": 0.28}}, "ground_state": {"method": "r²SCAN", "program": "our DFT code", "energy_above_hull_meV_per_atom": 0, "magnetic_order": "none"}, "notes_on_the_results": {"notes": ["Within 1.5 eV of the Fermi level the density of states, per eV and atom and averaged over about 0.1 eV, is highest (1.35) at −1.35 eV. Within 1.5 eV of the Fermi level it is lowest (0.43) at +0.15 eV."]}, "run_times": {"this_property": ["Our DFT code, r²SCAN single point with density of states (29 atoms, 6×6×6 k-mesh, 10×10×10 k-mesh for the density of states): 46 s on 16 vCPUs (AMD EPYC)."]}}